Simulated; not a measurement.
{"formula": "K3NdHo2S6", "space_group": "C2/m", "property": "effective masses", "method": {"name": "r²SCAN+rVV10 without spin–orbit coupling or phonons, as the bare bands' conductivity masses, averaged over each edge's carriers at 300 K", "program": "Our DFT code and BoltzTraP2 26.3.1", "known_error": "We have no test with 4f electrons in the core, and in our tests against HSE06 with spin–orbit coupling, r²SCAN's mean masses were 8% off for the electrons of 12 semiconductors and 13% off for the holes of nine, which were mostly too light."}, "notes": ["A carrier's mass is the harmonic mean over directions.", "The distance to the next band is the least at one k-point, among the states within 0.1 eV of the edge.", "Real 4f levels, which are left out, can lie within the gap, and then take the place of a band edge.", "Coordinates of k are in the reciprocal axes of the conventional cell.", "The remaining notes are on the crystal's structure and ground state.", "Nd and Ho are calculated as trivalent, with their 4f electrons held in the core, so those moments and levels are left out. Their PAW files are pslibrary's, regenerated with an added f projector that was set by agreement with VASP.", "The gap in r²SCAN+rVV10 is usually too narrow, but the 4f levels that are left out, above all Pr's and Tb's, can really lie inside a wide gap, and make the real one narrower still."], "values": {"electron_mass_mₑ": 0.56, "electron_masses_by_direction_mₑ": {"along b": 0.5, "along a": 0.5, "normal to the ab plane": 0.72}, "electron_density_of_states_mass_mₑ": 1.4, "effective_density_of_conduction_states_at_300_K_per_cm3": 4.1e+19, "conduction_bottom_at": "zone-boundary point k = (0, 1, 0)", "distance_to_the_next_conduction_band_eV": 0.46, "hole_mass_mₑ": 0.89, "hole_masses_by_direction_mₑ": {"along a": 0.64, "along b": 0.65, "normal to the ab plane": 3.6}, "hole_density_of_states_mass_mₑ": 1.6, "effective_density_of_valence_states_at_300_K_per_cm3": 5.3e+19, "valence_top_at": "Γ", "distance_to_the_next_valence_band_eV": 0.0}, "structure": {"cell": {"a": 7.023, "b": 12.167, "c": 7.641, "beta": 107.87}, "sites": [["K", "2a", 0, 0, 0], ["K", "4g", 0, 0.335, 0], ["Nd", "2d", 0, 0.5, 0.5], ["Ho", "4h", 0, 0.1669, 0.5], ["S", "4i", 0.2251, 0, 0.7054], ["S", "8j", 0.2404, 0.3283, 0.7057]], "relaxed_in": "r²SCAN+rVV10", "starting_structure": "a calculated one from the Alexandria database"}, "ground_state": {"method": "r²SCAN+rVV10", "program": "our DFT code", "energy_above_hull_meV_per_atom": 5, "magnetic_order_without_4f_moments": "none"}, "notes_on_the_results": {"notes": ["Two bands meet at the valence top, to within 5 meV."]}, "run_times": {"this_property": ["Our DFT code, r²SCAN+rVV10 single point with band energies, 6 runs (12 atoms, 40 k-points): from 13 s to 48 s (both of those: bands at 320 k-points) on 16 vCPUs (Intel Xeon), summing to 2.7 min.", "BoltzTraP2, band interpolation and Boltzmann transport (12 atoms, 6 bands, 729 irreducible k-points): 21 s on 4 vCPUs (AMD EPYC).", "Together these used 45 vCPU-minutes."]}}